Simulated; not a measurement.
{"formula": "Cs3Sb2I9", "space_group": "P-3m1", "property": "relaxed structure and ground state", "method": {"name": "r²SCAN", "program": "VASP 6.6.1", "in_general": "The crystal is relaxed with density functional theory in VASP, a plane-wave PAW code, using r²SCAN, a meta-GGA functional, with spin. DFT starts from a learned potential's guess (PET-MAD or PET-OMat) where that lies near the starting structure, and from the starting structure too where the guess goes far. A few collinear magnetic orders are tried wherever a moment survives, and the relaxation keeps the starting symmetry unless such an order lowers it. All this is at 0 K, for perfectly ordered crystals, without zero-point energy, spin–orbit coupling, a Hubbard U or long-range dispersion forces. VASP gives the energies, forces and stresses, and our own optimiser moves the atoms and the cell, with the stress corrected for the finite cutoff.", "caveats": ["Spin–orbit coupling, which is left out, may narrow this gap. In our tests on 207 iodides, pooled over methods from PBE and r²SCAN to hybrids and G₀W₀, it took 0.2 eV off the gap in the median, and up to 0.5."]}, "structure": {"cell": {"a": 8.541, "c": 10.513}, "sites": [["Cs", "1a", 0, 0, 0], ["Cs", "2d", "1/3", "2/3", 0.3274], ["Sb", "2d", "1/3", "2/3", 0.8124], ["I", "3e", 0.5, 0, 0], ["I", "6i", 0.1685, 0.8315, 0.6637]], "relaxed_in": "r²SCAN", "starting_structure": "a measured one from the Crystallography Open Database", "before_relaxation": {"space_group": "P-3m1", "cell": {"a": 8.435, "c": 10.39}, "sites": [["Cs", "1a", 0, 0, 0], ["Cs", "2d", "1/3", "2/3", 0.3257], ["Sb", "2d", "1/3", "2/3", 0.8096], ["I", "3e", 0.5, 0, 0], ["I", "6i", 0.1677, 0.8323, 0.6608]]}}, "values": {"volume_Å3_per_atom": 47.45, "density_g_per_cm3": 4.46, "formation_energy_eV_per_atom": -1.037, "cohesive_energy_eV_per_atom": 2.35, "band_gap_eV": 1.66, "least_direct_gap_eV": 1.67, "magnetic_order": "none"}, "measured": ["Measured at an unlisted temperature: a = 8.435 Å and c = 10.390 Å (Zhurnal Strukturnoi Khimii 40, 705, 1999; COD 1520793). The relaxed volume is 3.7% larger. In the measured cell, the relaxed fractional coordinates put every atom within 0.04 Å of its measured place."], "notes_on_the_results": {"notes": ["Relaxed Cs₃Sb₂I₉: space group P-3m1, 14 atoms in the primitive cell, 47.45 Å³ per atom, 4.46 g/cm³", "Neighbours: Cs1 has 12 I (6 at 4.27 and 6 at 4.33 Å) [CsI₁₂ cuboctahedron]. Cs2 has 12 I (3 at 4.23, 6 at 4.27 and 3 at 4.30 Å) [CsI₁₂ cuboctahedron]. Sb has 6 I (3 at 2.90 and 3 at 3.16 Å) [SbI₆ octahedron, angles 85 to 94°]. I1 has 2 Sb at 3.16 Å (180° apart) and 4 Cs (2 at 4.23 and 2 at 4.27 Å). I2 has 1 Sb at 2.90 Å and 4 Cs (2 at 4.27, 1 at 4.30 and 1 at 4.33 Å).", "Formation energy: −1.037 eV per atom, from bcc Cs (space group Im-3m), rhombohedral Sb (space group R-3m) and solid I₂ (space group Cmce).", "Magnetism: no moments survive from a start with parallel spins.", "Band gap (r²SCAN): 1.66 eV, indirect, from a point near k = (0.13, 0, 0) to Γ. At their nearest, the two edges' k-points lie 0.11 Å⁻¹ apart. The least direct gap is 1.67 eV, at Γ. Spin–orbit coupling, which is left out, may narrow this gap. In our tests on 207 iodides, pooled over methods from PBE and r²SCAN to hybrids and G₀W₀, it took 0.2 eV off the gap in the median, and up to 0.5. Here k is in the reciprocal axes of the conventional cell."]}, "run_times": {"this_calculation": ["VASP, r²SCAN single point (14 atoms, 9 k-points, spin-polarised, light settings): 3.0 min on 4 vCPUs (AMD EPYC).", "The learned potential PET-OMat, finite-difference Hessian to precondition DFT's relaxation, 2 runs (14 atoms): 8 to 10 s each on 4 vCPUs (AMD EPYC).", "VASP, r²SCAN relaxation, 2 runs (14 atoms): 2.8 min (9 k-points, 4 steps) and 3.5 min (36 k-points, 3 steps) on 16 vCPUs (Intel Xeon).", "VASP, r²SCAN single point with band energies (14 atoms, 18 k-points, bands at 58 k-points): 13 min on 16 vCPUs (Intel Xeon).", "Together these used 5.5 vCPU-hours."]}}